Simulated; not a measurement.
{"formula": "Ba2GaGeAs", "space_group": "P2_1/m", "property": "optical response and colour of a metal", "method": {"name": "r²SCAN+rVV10", "program": "dft", "known_error": "In our tests on 21 metals, its reflectance near 633 nm missed the measured one by 4 percentage points in the median, but by 19 to 28 in copper, TiN and AuAl₂, and in an earlier test by 38 in VN."}, "notes": ["The spectrum is that of independent particles, without local fields or spin–orbit coupling. The free electrons' damping isn't calculated, but taken as 0.1 eV. The transitions between bands are smeared by 0.1 eV, and their lifetimes, which would smooth peaks and dips, are left out.", "A reflectance is a flat surface's at normal incidence, and the colour is that of its mirror reflection in daylight. They and ε are means over polarisations. The film is free-standing and has that mean ε, and the sunlight is AM1.5G. The sphere is far smaller than the wavelength, and a value for a range is a mean over photon energy."], "caution": "Some of these results are doubtful; see the notes after them.", "structure": {"cell": {"a": 7.968, "b": 4.389, "c": 9.876, "beta": 106.4}, "sites": [["Ba", "2e", 0.2054, 0.25, 0.4162], ["Ba", "2e", 0.2348, 0.25, 0.9549], ["Ga", "2e", 0.5192, 0.25, 0.7397], ["Ge", "2e", 0.6517, 0.25, 0.2967], ["As", "2e", 0.8298, 0.25, 0.8241]], "relaxed_in": "r²SCAN+rVV10", "starting_structure": "a guess, made by putting other elements into a structure that a learned potential had relaxed, and scaling its cell"}, "values": {"unscreened_plasma_energy_of_free_electrons_eV": null, "polarisation_of_plasmon_and_onset": "none, as they are those of the mean ε", "lowest_plasmon_eV": null, "interband_onset_eV": 0.47, "reflectance_percent": {"450 nm": 37, "550 nm": 38, "633 nm": 38, "650 nm": 37}, "permittivity_at_633_nm": {"ε1": 8.7, "ε2": 10}, "interband_ε2": {"0.5 eV": 1.8, "0.75 eV": 12, "1 eV": 16, "1.25 eV": 12, "1.5 eV": 9.4, "2 eV": 10, "3 eV": 9.5, "5 eV": 6.5}, "colour_CIELAB": {"L*": 68, "a*": 0, "b*": 1, "C*": 1}, "sunlight_absorbed_by_an_opaque_piece_percent": 61, "daylight_through_a_10_nm_film_percent": 38, "width_of_hyperbolic_range_eV": 0.0, "absorption_of_a_small_sphere_in_water_um2_per_um3": {"400 to 700 nm": 14, "700 to 1350 nm": 4.9}, "mean_interband_ε2_from_800_to_2500_nm": 11}, "ground_state": {"method": "r²SCAN+rVV10", "program": "dft", "energy_above_hull_meV_per_atom": 87, "magnetic_order": "none"}, "notes_on_the_results": {"notes": ["In this method it is a semimetal, whose few free carriers depend on how the Fermi level is smeared. Their plasma energy comes out about 0.2 eV (0.3 along b, 0.1 at 38° from c and 0.1 at 22° from a), which is too rough to count as a value, and the plasmon gets none either.", "Up to 8 eV, the mean ε₂ of the transitions between bands has local peaks of 16 at 1.0 eV and 11 at 2.3 eV. It first reaches 1 at 0.47 eV.", "At 633 nm, depending on the polarisation, the reflectance runs from 35 to 40%, a contrast of 5 points.", "The absorption of a small sphere of it in water has no strong, clear peak between 0.5 and 5 eV, but rises to 60 μm² per μm³ by 5 eV. The sphere's plasmon needs ε₁ near −3.5 and a small ε₂.", "From 4.27 eV to 6.04 eV, ε₁ is negative for one polarisation and positive for another, and that is the widest of several such stretches. But to count as hyperbolic it has to be larger in size than ε₂ in both, and no such range is 0.05 eV wide. Within that stretch it comes nearest at 5.36 eV, where ε is −2.3 + 5.8i perpendicular to the bc plane and 2.9 + 7.4i along c.", "The remaining notes are on the crystal's structure and ground state.", "The ground state's bands, in r²SCAN+rVV10, touch or overlap only slightly, and that functional can close a real gap."]}, "run_times": {"this_property": ["r²SCAN+rVV10 single point with independent-particle optics (10 atoms, 96 k-points, 48-point k-mesh for the optics, 171 bands, k·p interpolation between the k-points): 94 s on 4 vCPUs (AMD EPYC)."]}}